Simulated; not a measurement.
{"formula": "Zr2AsSe2", "space_group": "R-3m", "property": "Bader charges", "method": {"name": "r²SCAN+rVV10, with Bader's analysis of the density", "program": "our DFT code", "known_error": "In our tests on over 100 crystals, our DFT code's and VASP's mean charges of an element differed by 0.01 e in the median, and by about 0.3 e at most, in perchlorates, where our DFT code's match a calculation with all the electrons."}, "notes": ["A Bader charge is not an oxidation state: in a salt it's usually smaller, and in an alloy it also counts how the atoms share the space.", "Our own script averages the atoms' charges, and gives any maximum of the density on a bond between two like atoms of a non-metal or metalloid to those atoms.", "Electrons between the atoms, as in an electride, count as an atom's unless the density has a maximum there."], "structure": {"cell": {"a": 3.794, "c": 28.034}, "sites": [["Zr", "6c", 0, 0, 0.3906], ["As", "3a", 0, 0, 0], ["Se", "6c", 0, 0, 0.2201]], "relaxed_in": "r²SCAN+rVV10", "starting_structure": "a calculated one, made by putting other elements into a structure from the Materials Project or the Crystallography Open Database and relaxing it with the learned potential PET-OMat"}, "values": {"mean_charges_e": {"Zr": 1.84, "As": -1.69, "Se": -1.0}, "mean_basin_volumes_Å3": {"Zr": 13.8, "As": 25.9, "Se": 31.5}}, "ground_state": {"method": "r²SCAN+rVV10", "program": "our DFT code", "energy_above_hull_meV_per_atom": 19, "magnetic_order": "none"}, "run_times": {"this_property": ["Our DFT code, r²SCAN+rVV10 single point with Bader charges (5 atoms, 784 k-points): 17 s on 4 vCPUs (AMD EPYC)."]}}